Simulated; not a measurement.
{"step": "Ti(CH3)2Cp2* → Ti(cyclo[CCHCHCHCH])(CH3)2(Cp)* + H*", "covered_by": "Ti*, 32 in the cell, or 17.6 a nm²", "abbreviations": {"Cp": "cyclopentadienyl, C5H5"}, "face": "C54-TiSi₂(111)", "about": "Part of a network of reactions for the thermal atomic layer deposition of TiSi2 on itself. The slab was cut from the crystal at rev-vdW-DF2's lattice (a = 4.805, b = 8.267, c = 8.541 Å), and is 6.9 Å thick, with its lowest 42% of atoms held and Si outermost. In rev-vdW-DF2 it had the lowest surface energy of 26 endings of 9 low-index faces that aren't polar, each in its smallest cell, at chemical potentials midway between those of the film's equilibria with its two neighbouring solids. In rev-vdW-DF2's tests of this slab with Cl, CO and an adatom, a finer k-mesh than the energies' moved an energy of adsorption by up to 0.01 eV (1.1%), a wider cell (where the site was the same) by 0.006 eV (0.5%), and more held layers by 0.04 eV (3.5%), where the percentages are of those energies' mean size. The film is taken to be this form of the crystal, though it may grow in another, or be amorphous.", "method": "Plane-wave PAW DFT in our DFT code. rev-vdW-DF2 made the structures and vibrations, from starts that learned potentials proposed, and r²SCAN+rVV10, optB88-vdW and RPBE are single points on those structures. optB88-vdW is close kin to rev-vdW-DF2, so their agreement shows little. RPBE has no dispersion, so it binds large fragments too weakly, to the slab and to each other. A star marks what is adsorbed. Energies are electronic, with no zero-point energy unless they say so. PET-MAD ran with D3 dispersion. The slab is Ti32Si64, with its lowest 40 atoms held, in a cell of 1.82 nm² by 27.5 Å, with a dipole correction. Its k-mesh is 2×2 shifted for structures and 2×2 shifted for energies, which are extrapolated from a Gaussian smearing of 0.2 eV. Each energy had a search for lower electronic states. rev-vdW-DF2's also tested for a magnet, and the other methods have spin only where it found one. In a bond or a structure the slab's atoms are marked (s) and the layer's (l), and z is from the slab's highest atom under the layer alone. Atoms count as bonded within 1.22 times the sum of their covalent radii plus 0.1 Å, and hollows of different stacking aren't told apart. Wavenumbers are with the slab held still, so by the reduced mass the stretch of a bond to one of its atoms is too low, by up to about half where that atom is much the lighter. The layer is held still too, so the stretch of a heavy atom's bond to one of its light atoms can be several times too low. The layer serves as the surface. Its atoms stay near their places in the lowest arrangement found in which all touch the slab, and none of the slab's moves by over about 1.8 Å. Each energy is taken against that layer alone. Whatever the equation names is added to the whole layer. Whether such a layer would form, or last at a process's temperature, isn't tested here. Each reactant and product is at its lowest found, in a cell of its own with the whole layer. But Ti(CH3)2Cp2* was sought by landing the free molecule, so a lower form may lie behind a barrier. A path may pass through such a form, and the values still count from the given one.", "the_layer_alone_in_rev-vdW-DF2": {"copies_by_their_bonds": {"Ti to 3 Si and 1 Ti": 8, "Ti to 1 Si": 8, "Ti to 2 Si": 8, "Ti to 4 Si and 2 Ti": 8}, "contacts_of_bonding_length_between_copies": {"Ti–Ti": 104}, "it_rebuilds_the_face": "It moves atoms of the slab by up to about 0.9 Å."}, "search": "The learned potential PET-MAD began 18 scans and 40 guesses with the bonds half made, and refined the lowest. DFT tried 1 of its lowest paths, and a lower one may exist. Moves between sites are taken to be faster than the step.", "known_errors": ["Against 15 barriers of small molecules on Ru, Rh, Ir and NiAl, derived from measurements (three are those of functionals that match molecular beams, one of them RPBE), the mean absolute error was 0.41 eV (46% of the mean size) in rev-vdW-DF2, 0.50 (55%) in r²SCAN+rVV10, 0.35 (39%) in optB88-vdW and 0.16 (18%) in RPBE. On average rev-vdW-DF2 put the 7 from the gas 0.56 eV (77%) too low, the 5 splittings on the surface 0.29 eV (31%) too low and the 3 recombinations 0.28 eV (22%) too high. In rev-vdW-DF2, 29 differences between them of over 0.2 eV (0.87 on average) were 58% off, and 86% had the right sign. So rev-vdW-DF2 missed our pass mark (0.2 eV and 25%, with differences under 50% off and 85% right in sign). RPBE met it. Trends between faces are barely tested. No measured case had a halogen, a precursor or a large ligand, or was on Mo or a silicide.", "In all 26 whole reactions that were checked against tabulated enthalpies (of metal halides, carbonyls and RuO₄), all four methods put the way from the gaseous precursor to the film too far uphill, by a mean 1.6 to 1.9 eV a molecule (47% to 57% of the mean size). Their spread doesn't show this error, and how it's shared among the steps is unknown.", "That check is of clean faces. Among spectators only two values were checked, water's binding among O on Ru and CO's barrier to burning among O on Rh (with 0.44 of a layer, against the measured 0.5), and the mean absolute error was 0.18 eV (20% of the mean size) in rev-vdW-DF2, 0.33 (37%) in r²SCAN+rVV10, 0.18 (21%) in optB88-vdW and 0.27 (30%) in RPBE. These are too few for a pass.", "A lower arrangement may exist. A fragment that is no step's reactant has seldom had such a start.", "Of 161 random states and tops on covered faces, a search twice as long from another seed found one lower by over 0.1 eV for 29 (18%), by 1.12 eV at most, and only a higher one for 25. It found one for 1 of the 2 that had none.", "In 14 random cases with no spin in the narrower cells, VASP's r²SCAN+rVV10 gave the saddles' heights over their two ends within 0.008 eV of this program's on average (1.0% of their mean size), and 0.04 eV at worst."], "outcome": "The top is a saddle that was converged on DFT's forces, with a negative curvature along its mode. DFT relaxations from its two sides gave the structures before and after it. Those could stop at 0.05 eV/Å, so either may be a shelf and no true minimum.", "top_above_the_reactants_eV": {"covered": {"rev-vdW-DF2": 0.07, "r²SCAN+rVV10": 0.05, "optB88-vdW": 0.07, "RPBE": 0.11, "range": "0.06 eV, of values near zero (0.02 eV without RPBE)"}, "clean": {"rev-vdW-DF2": 0.97, "r²SCAN+rVV10": 1.1, "optB88-vdW": 1.14, "RPBE": 1.58}}, "top_above_the_free_molecule_eV": {"covered": {"rev-vdW-DF2": -2.78, "r²SCAN+rVV10": -3.01, "optB88-vdW": -2.73, "RPBE": -0.63, "range": "2.38 eV, 104% of their mean size (0.28 eV without RPBE)", "signs": "agree"}, "clean": {"rev-vdW-DF2": 0.3, "r²SCAN+rVV10": 0.39, "optB88-vdW": 0.33, "RPBE": 1.95}}, "rise_of_the_top_from_the_clean_face_eV": {"rev-vdW-DF2": -3.09, "r²SCAN+rVV10": -3.4, "optB88-vdW": -3.06, "RPBE": -2.57, "range": "0.83 eV, 27% of their mean size (0.34 eV without RPBE)", "signs": "agree"}, "rates": {"about": "By transition-state theory, at kT/h over the highest in free energy of the top and the two sides, with no tunnelling, diffusion or count of equivalent paths. Where two fragments meet, a constant is per site, and is to be multiplied by both coverages. The adsorbate's atoms vibrate harmonically on a rigid slab, with imaginary modes and those under 50 cm⁻¹ raised to that, which understates the entropy of what is loosely bound. They leave out the layer's own vibrations and the entropy of its arrangements. The products apart have no energy here, so no rise to them is counted.", "°C": [200, 300, 400], "forward": {"rev-vdW-DF2_zero_point_change_to_the_top_eV": -0.09, "rev-vdW-DF2_prefactor_over_the_top_at_300_°C_per_s": "1.1e+13", "log10_rate_constant_per_s": {"rev-vdW-DF2": [13.0, 13.1, 13.1], "r²SCAN+rVV10": [13.0, 13.1, 13.1], "optB88-vdW": [13.0, 13.1, 13.1], "RPBE": [12.8, 12.9, 13.0], "range": [0.2, 0.2, 0.1], "range_without_RPBE": [0.0, 0.0, 0.0]}}, "from_the_gas": {"about": "Of an ideal gas that is trapped at every collision, and then either leaves or takes this step, on 15 sites a nm².", "collisions_per_site_and_s_at_10_Pa": [5600.0, 5100.0, 4700.0], "log10_chance_per_collision": {"rev-vdW-DF2": [0.0, 0.0, 0.0], "r²SCAN+rVV10": [0.0, 0.0, 0.0], "optB88-vdW": [0.0, 0.0, 0.0], "RPBE": [0.0, 0.0, 0.0], "range": [0.0, 0.0, 0.0], "range_without_RPBE": [0.0, 0.0, 0.0]}}}, "in_rev-vdW-DF2": {"apart": {"Ti(CH3)2Cp2*": "Ti to 1 Ti; C to 1 Ti (×2); H to 1 Ti; C to 2 Ti (×4); H to 2 Ti; C to 3 Ti"}, "along_the_path": {"before": {"eV_against_the_top_on_the_structures_mesh": -0.05, "parting_C14–H15_Å": 1.23, "bonded": "Ti to 1 Ti; C to 1 Ti (×2); H to 1 Ti (×3); C to 2 Ti (×4); H to 2 Ti; C to 3 Ti"}, "top": {"eV_against_the_top_on_the_structures_mesh": 0.0, "parting_C14–H15_Å": 1.44, "bonded": "Ti to 1 Ti; C to 1 Ti (×2); H to 1 Ti (×3); C to 2 Ti (×4); H to 2 Ti; C to 3 Ti"}, "after": {"eV_against_the_top_on_the_structures_mesh": -1.94, "parting_C14–H15_Å": 2.46, "bonded": "Ti to 3 Ti; C to 1 Ti; H to 1 Ti (×2); C to 2 Ti (×5); H to 2 Ti; H to 3 Ti; C to 3 Ti"}}, "at_the_top": {"bonds_to_the_slab_Å": {"Ti1–Ti(l)": [3.14], "C2–Ti(l)": [2.48], "H4–Ti(l)": [2.03], "C6–Ti(l)": [2.41], "H7–Ti(l)": [2.09], "H9–Ti(l)": [2.11], "C10–Ti(l)": [2.16, 2.34], "C12–Ti(l)": [2.25, 2.35], "C14–Ti(l)": [2.46, 2.49], "H15–Ti(l)": [1.91, 1.92], "C16–Ti(l)": [2.31, 2.37, 2.52], "C18–Ti(l)": [2.19, 2.33]}, "own_bonds_Å": {"Ti1–C2": 2.19, "C2–H4": 1.15, "Ti1–C6": 2.17, "C10–C12": 1.5, "Ti1–C14": 2.07, "C12–C14": 1.52, "C14–C16": 1.51, "C10–C18": 1.53, "C16–C18": 1.52, "Ti1–C20": 2.38, "Ti1–C22": 2.36, "C20–C22": 1.42, "Ti1–C24": 2.38, "C22–C24": 1.42, "Ti1–C26": 2.41, "C24–C26": 1.42, "Ti1–C28": 2.4, "C20–C28": 1.42, "C26–C28": 1.42}, "bader_charge_e": -2.84, "bader_charges_e": {"Ti1": 1.68, "C2": -0.56, "C6": -0.53, "C10": -0.43, "C12": -0.42, "C14": -0.51, "C16": -0.46, "C18": -0.44, "C20": -0.12, "C22": -0.15, "C24": -0.14, "C26": -0.12, "C28": -0.13}, "work_function_eV": {"the_layer_alone": 3.52, "with_it": 3.31}, "moment_of_the_cell_μB": {"the_layer_alone": 6.02, "with_it": 0.15}, "wavenumbers_cm-1": "941i 48 53 63 81 100 128 147 152 180 213 233 250 258 276 291 297 319 334 345 390 409 423 446 454 506 519 567 596 601 675 684 716 761 784 787 790 800 830 831 839 846 857 879 884 892 906 912 932 973 1005 1012 1013 1055 1056 1076 1119 1129 1154 1225 1231 1236 1250 1252 1329 1362 1365 1373 1396 1425 1434 1515 2329 2597 2622 2742 2841 2871 2889 2892 2969 3030 3122 3125 3139 3143 3154", "sum_of_the_atoms_moments_without_their_signs_μB": {"about": "Some moments are opposed, so a change in the cell's moment may be one of their order.", "the_layer_alone": 6.6, "with_it": 5.5}, "structure_Å": "Ti1 0.00 0.00 5.14; C2 -1.79 1.15 4.63; H3 -2.55 0.98 5.41; H4 -2.46 1.32 3.70; H5 -1.35 2.15 4.78; C6 1.82 1.08 4.66; H7 1.38 1.95 4.10; H8 2.56 1.40 5.40; H9 2.23 0.26 4.01; C10 -1.45 -3.50 3.75; H11 -1.97 -3.99 4.60; C12 -1.48 -2.00 3.79; H13 -2.07 -1.61 4.64; C14 -0.04 -1.52 3.75; H15 0.13 -0.32 2.98; C16 0.85 -2.69 3.37; H17 1.74 -2.73 4.07; C18 -0.01 -3.94 3.51; H19 0.40 -4.65 4.25; C20 0.11 -1.81 6.68; H21 0.08 -2.83 6.30; C22 -1.02 -1.02 7.01; H23 -2.07 -1.32 6.93; C24 -0.56 0.25 7.44; H25 -1.19 1.09 7.76; C26 0.85 0.24 7.38; H27 1.50 1.08 7.63; C28 1.26 -1.03 6.91; H29 2.29 -1.34 6.72; Ti(l) -1.71 -0.15 2.52; Ti(l) 2.60 1.61 2.44; Ti(l) -2.77 -2.73 1.98; Ti(l) -1.43 -5.17 2.38; Ti(l) 1.17 -1.21 1.62; Ti(l) 3.15 -3.16 2.45; Ti(l) 0.71 -3.81 1.29"}}, "notes": ["Ti(CH3)2Cp2* is bound differently on the clean face (no bond to the slab), so the two faces' values are of unlike states.", "Ti(CH3)2Cp2* is taken as it lands from the gas, with no full bond from its Ti to the slab. A form with one may be much lower, and may be the one in which it lands on another face.", "The two faces' tops are bound in unlike ways, so their difference includes a change of path."], "doubts": ["Some of these results are doubtful; see the notes after them."], "notes_on_the_results": {"doubts": ["Ti(CH3)2Cp2* had the program's warning on its electronic state: changed order.", "On PET-MAD 25 of 112 starts of Ti(CH3)2Cp2* broke up, so it may split as it lands. Its state is only the lowest that stayed whole.", "The top has a moment in r²SCAN+rVV10 that differs from rev-vdW-DF2's by over 2 μB, so that energy may include the slab's own magnetism.", "The top had the program's warning on its electronic state: changed order.", "The layer alone has a moment in r²SCAN+rVV10 that differs from rev-vdW-DF2's by over 2 μB, so that energy may include the slab's own magnetism."]}, "run_times": ["a search for a fragment's layers with the learned potential PET-MAD (139 atoms): 6,732 s on 16 vCPUs (AMD EPYC).", "anneals by molecular dynamics, and relaxations with a learned potential, and not DFT (128 atoms): 128 s on one shared H100.", "relaxations with a learned potential, and not DFT (128 atoms): 1 s on one shared H100.", "rev-vdW-DF2 relaxation of a slab in our DFT code, 5 runs (128 atoms): 596 to 873 s each on 16 vCPUs (AMD EPYC).", "rev-vdW-DF2 single point on a slab in our DFT code, with a search for lower electronic states, 4 runs (128 to 157 atoms): 262 to 1,746 s each on 16 vCPUs (AMD EPYC).", "a search for a fragment's poses with the learned potential PET-MAD (157 atoms): 2,262 s on 16 vCPUs (AMD EPYC).", "a search for a step's saddles with the learned potential PET-MAD (157 atoms): 1,904 s on 16 vCPUs (AMD EPYC).", "rev-vdW-DF2 search for a saddle and its ends in our DFT code, with the learned potential PET-MAD choosing the steps (157 atoms): 4,352 s on 16 vCPUs (AMD EPYC).", "r²SCAN+rVV10 single point on a slab in our DFT code, with a search for lower electronic states, 2 runs (128 to 157 atoms): 755 to 1,715 s each on 16 vCPUs (AMD EPYC).", "optB88-vdW single point on a slab in our DFT code, with a search for lower electronic states, 2 runs (128 to 157 atoms): 392 to 408 s each on 16 vCPUs (AMD EPYC).", "RPBE single point on a slab in our DFT code, with a search for lower electronic states, 2 runs (128 to 157 atoms): 278 to 473 s each on 16 vCPUs (AMD EPYC).", "rev-vdW-DF2 force constants of an adsorbate by finite differences in our DFT code, 5 runs (157 atoms): 2,496 to 3,408 s each on 16 vCPUs (AMD EPYC)."]}